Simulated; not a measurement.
{"formula": "LaPdAuSn2", "space_group": "I-4m2", "property": "optical response and colour of a metal", "method": {"name": "r²SCAN", "program": "dft", "known_error": "In our tests on 21 metals, its reflectance near 633 nm missed the measured one by 4 percentage points in the median, but by 19 to 28 in copper, TiN and AuAl₂, and in an earlier test by 38 in VN."}, "notes": ["The spectrum is that of independent particles, without local fields or spin–orbit coupling. The free electrons' damping isn't calculated, but taken as 0.1 eV. The transitions between bands are smeared by 0.1 eV, and their lifetimes, which would smooth peaks and dips, are left out.", "A reflectance is a flat surface's at normal incidence, and the colour is that of its mirror reflection in daylight. They and ε are means over polarisations. The film is free-standing and has that mean ε, and the sunlight is AM1.5G. The sphere is far smaller than the wavelength, and a value for a range is a mean over photon energy.", "r²SCAN puts the filled d bands of Au too high, so any transitions from them begin too low, in a true metal by some tenths of an eV. r²SCAN misplaces the f levels of La, so the transitions from or to them are unreliable.", "The lowest plasmon is taken as the first energy at which ε₁ rises through zero with an ε₂ under 2, or under 5 if that zero is sharp. The strongest peak of energy loss can lie far higher. Over 8 eV ε₁ often grazes zero, so the plasmon can be many eV wide, and another zero could have counted. Its energy hasn't been tested against measurement."], "caution": "The crystal's structure or ground state is in some doubt; see the notes after the results.", "values": {"unscreened_plasma_energy_of_free_electrons_eV": 5.24, "least_unscreened_plasma_energy_over_polarisations_eV": 4.76, "polarisation_of_plasmon_and_onset": "along c", "lowest_plasmon_eV": 12.25, "interband_onset_eV": null, "reflectance_percent": {"450 nm": 43, "550 nm": 49, "633 nm": 51, "650 nm": 51}, "permittivity_at_633_nm": {"ε1": 0.44, "ε2": 16}, "interband_ε2": {"0.5 eV": 19, "0.75 eV": 22, "1 eV": 17, "1.25 eV": 14, "1.5 eV": 16, "2 eV": 15, "3 eV": 11, "5 eV": 9.0}, "colour_CIELAB": {"L*": 75, "a*": 1, "b*": 6, "C*": 6}, "sunlight_absorbed_by_an_opaque_piece_percent": 45, "daylight_through_a_10_nm_film_percent": 32, "width_of_hyperbolic_range_eV": 0.0, "absorption_of_a_small_sphere_in_water_um2_per_um3": {"400 to 700 nm": 19, "700 to 1350 nm": 7.6}, "mean_interband_ε2_from_800_to_2500_nm": 18}, "structure": {"cell": {"a": 4.659, "c": 10.973}, "sites": [["La", "2a", 0, 0, 0], ["Pd", "2c", 0, 0.5, 0.25], ["Au", "2d", 0, 0.5, 0.75], ["Sn", "4e", 0, 0, 0.3723]], "relaxed_in": "r²SCAN", "starting_structure": "a guess, made by putting other elements into a known structure and scaling its cell"}, "ground_state": {"method": "r²SCAN", "program": "dft", "energy_above_hull_meV_per_atom": 65, "magnetic_order": "none"}, "notes_on_the_results": {"notes": ["The free electrons' plasma energy is 5.24 eV (4.8 across c and 6.1 along c). The plasmon is given for light polarised along c, where the crystal conducts best. That polarisation's ε₁ first rises through zero at 2.94 eV, but with an ε₂ of 9.5 that is too damped to count as a plasmon. The lowest zero that is sharp, or has little loss, is the plasmon at 12.25 eV.", "For light polarised along c, the ε₂ of the transitions between bands is already over 1 at 0.3 eV, the lowest energy that is looked at, so no onset is given. A clear window, in which it stays under 1 just above the plasmon, is looked for only where the plasmon lies under 5 eV.", "At 633 nm, by axis, ε is 2.8 + 18i across c and −4.2 + 12i along c. Depending on the polarisation, it reflects 49% across c and 54% along c, a contrast of 5 points.", "The absorption of a small sphere of it in water has no strong, clear peak between 0.5 and 5 eV, but rises to 56 μm² per μm³ by 5 eV. The sphere's plasmon needs ε₁ near −3.5 and a small ε₂.", "From 1.28 eV to 2.18 eV, ε₁ is negative for one polarisation and positive for another, and that is the widest of several such stretches. But to count as hyperbolic it has to be larger in size than ε₂ in both, and no such range is 0.05 eV wide. Within that stretch it comes nearest at 1.84 eV, where ε is 3.4 + 16i across c and −5.1 + 13i along c.", "The remaining notes are on the crystal's structure and ground state.", "The crystal lies 65 meV per atom above another structure of this formula, one from OQMD in space group P2_1/m."]}, "run_times": {"this_property": ["r²SCAN single point with independent-particle optics (5 atoms, 512 k-points, 90 bands, k·p interpolation between the k-points): 71 s on 4 vCPUs (AMD EPYC)."]}}